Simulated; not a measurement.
{"formula": "SrCdAsH", "space_group": "P6_3mc", "property": "Bader charges", "method": {"name": "r²SCAN, with Bader's analysis of the density", "program": "our DFT code", "known_error": "In our tests on over 100 crystals, our DFT code's and VASP's mean charges of an element differed by 0.01 e in the median, and by about 0.3 e at most, in perchlorates, where our DFT code's match a calculation with all the electrons."}, "notes": ["A Bader charge is not an oxidation state: in a salt it's usually smaller, and in an alloy it also counts how the atoms share the space.", "Our own script averages the atoms' charges, and gives any maximum of the density on a bond between two like atoms of a non-metal or metalloid to those atoms.", "The remaining notes are on the crystal's structure and ground state.", "The gap in r²SCAN is typically 20 to 30% too narrow, by our tests."], "structure": {"cell": {"a": 4.447, "c": 10.368}, "sites": [["Sr", "2b", "1/3", "2/3", 0], ["Cd", "2a", 0, 0, 0.2443], ["As", "2b", "1/3", "2/3", 0.321], ["H", "2a", 0, 0, 0.0629]], "relaxed_in": "r²SCAN", "starting_structure": "a calculated one from the Alexandria database"}, "values": {"mean_charges_e": {"Sr": 1.48, "Cd": 0.43, "As": -1.33, "H": -0.58}, "mean_basin_volumes_Å3": {"Sr": 20.0, "Cd": 23.3, "As": 34.4, "H": 11.1}}, "ground_state": {"method": "r²SCAN", "program": "our DFT code", "energy_above_hull_meV_per_atom": 0, "magnetic_order": "none"}, "run_times": {"this_property": ["Our DFT code, r²SCAN single point with Bader charges (8 atoms, 324 k-points): 21 s on 4 vCPUs (Intel Xeon)."]}}